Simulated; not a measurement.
{"formula": "Co2Pd5Pt4", "space_group": "P2/m", "property": "Bader charges", "method": {"name": "r²SCAN, with Bader's analysis of the density", "program": "our DFT code", "known_error": "In our tests on over 100 crystals, our DFT code's and VASP's mean charges of an element differed by 0.01 e in the median, and by about 0.3 e at most, in perchlorates, where our DFT code's match a calculation with all the electrons."}, "notes": ["Sites are numbered by element in the order of the structure's list, and are given only where an element's atoms differ by 0.05 e or more.", "A Bader charge is not an oxidation state: in a salt it's usually smaller, and in an alloy it also counts how the atoms share the space.", "Our own script averages the atoms' charges, and gives any maximum of the density on a bond between two like atoms of a non-metal or metalloid to those atoms.", "Electrons between the atoms, as in an electride, count as an atom's unless the density has a maximum there.", "The values leave out spin–orbit coupling.", "The remaining notes are on the crystal's structure and ground state.", "r²SCAN puts the magnetic metals Cr, Fe and Co too low in energy beside many of their compounds, so one that has been made can seem unstable, most of all where that element is among its competing phases.", "r²SCAN can give a metal moments that are too large, or that the real one lacks, and can choose the wrong order."], "structure": {"cell": {"a": 6.873, "b": 2.712, "c": 8.708, "beta": 94.68}, "sites": [["Co", "2m", 0.4329, 0, 0.3691], ["Pd", "1a", 0, 0, 0], ["Pd", "2m", 0.0565, 0, 0.3124], ["Pd", "2m", 0.3271, 0, 0.8451], ["Pt", "2n", 0.2469, 0.5, 0.5658], ["Pt", "2n", 0.3179, 0.5, 0.1248]], "relaxed_in": "r²SCAN", "starting_structure": "a calculated one from the Alexandria database"}, "values": {"mean_charges_e": {"Co": 0.61, "Pd": 0.04, "Pt": -0.35}, "charges_of_unlike_sites_e": {"Pt1": -0.4, "Pt2": -0.31}, "mean_basin_volumes_Å3": {"Co": 9.7, "Pd": 15.0, "Pt": 16.9}}, "ground_state": {"method": "r²SCAN", "program": "our DFT code", "energy_above_hull_meV_per_atom": 69, "magnetic_order": "ferromagnetic"}, "run_times": {"this_property": ["Our DFT code, r²SCAN single point with Bader charges (11 atoms, 504 k-points, spin-polarised): 61 s on 16 vCPUs (AMD EPYC)."]}}